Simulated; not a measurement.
{"formula": "CuMoO4", "space_group": "P2_1/c", "property": "effective masses", "method": {"name": "r²SCAN without spin–orbit coupling or phonons, as the bare bands' conductivity masses, averaged over each edge's carriers at 300 K", "program": "The DFT code and BoltzTraP2 26.3.1"}, "notes": ["A carrier's mass is the harmonic mean over directions.", "The distance to the next band is the least at one k-point, among the states within 0.1 eV of the edge.", "The moments are held in their order, which a real crystal may have lost at 300 K. Another order, even of nearly the same energy, can halve or double a heavy mass.", "Values are capped at 50 mₑ. A heavier mass is only rough, and the interpolation's noise can make it far too light.", "The remaining notes are on the crystal's structure and ground state.", "r²SCAN can choose the wrong magnetic order, or give one to a crystal that really has none."], "caution": "Some of these results are doubtful; see the notes after them.", "values": {"electron_mass_mₑ": 9.4, "electron_masses_by_direction_mₑ": {"along b": 3.5, "at 5° from the normal to the bc plane": 31, "at 5° from c": "over 50"}, "electron_density_of_states_mass_mₑ": 9.2, "effective_density_of_conduction_states_at_300_K_per_cm3": 7e+20, "distance_to_the_next_conduction_band_of_its_spin_eV": 0.0, "hole_mass_mₑ": 13, "hole_masses_by_direction_mₑ": {"along b": 5.8, "at 2° from a": 27, "at 2° from the normal to the ab plane": 43}, "hole_density_of_states_mass_mₑ": 12, "effective_density_of_valence_states_at_300_K_per_cm3": 1.1e+21, "distance_to_the_next_valence_band_of_its_spin_eV": 0.0}, "structure": {"cell": {"a": 8.255, "b": 9.395, "c": 9.926, "beta": 125.85}, "sites": [["Cu", "4e", 0.0132, 0.0044, 0.1719], ["Cu", "4e", 0.4118, 0.5065, 0.7354], ["Mo", "4e", 0.1512, 0.6895, 0.1119], ["Mo", "4e", 0.3634, 0.2261, 0.9107], ["O", "4e", 0.0538, 0.1481, 0.5837], ["O", "4e", 0.1077, 0.6221, 0.2542], ["O", "4e", 0.1549, 0.6102, 0.6022], ["O", "4e", 0.1903, 0.1363, 0.9309], ["O", "4e", 0.2611, 0.1081, 0.288], ["O", "4e", 0.355, 0.6078, 0.1253], ["O", "4e", 0.4548, 0.7168, 0.8891], ["O", "4e", 0.4778, 0.1046, 0.8579]], "relaxed_in": "r²SCAN", "starting_structure": "a calculated one from the Open Quantum Materials Database"}, "ground_state": {"method": "r²SCAN", "program": "dft", "energy_above_hull_meV_per_atom": 0, "magnetic_order": "antiferromagnetic"}, "notes_on_the_results": {"notes": ["Electrons: 3.55 mₑ along b, 30.6 at 5° from the normal to the bc plane and 250 at 5° from c, with a harmonic mean of 9.43. Their density-of-states mass, with all bands and valleys, is 9.19 mₑ. At the edge's own wavevector, the next band of its spin lies 0.04 eV higher. Among the states within 0.1 eV of the edge, that vertical distance falls to zero.", "Two bands of one spin meet at the valence top, to within 5 meV.", "The gap of these bands, 1.53 eV, is well under HSE06's, 3.77, but HSE06 can overstate the gaps of such compounds, so either may be the nearer.", "The magnetic cell is twice as large as the crystal's primitive cell. That folds the bands, so the next band can be the same one, brought from another wavevector.", "A check of the slopes at some points suggests that the interpolation makes the holes about 8% too heavy.", "The remaining notes are on the crystal's structure and ground state.", "Without a U, the gap in r²SCAN of a compound with moments on an open d shell can be several times too narrow."], "on_the_method": {"known_error": "We have no test on magnets or on bands as narrow as its electrons' and holes', whose masses depend strongly on the functional, and whose real carriers often hop as small polarons."}}, "run_times": {"this_property": ["r²SCAN single point with band energies, 13 runs (96 atoms, 36 k-points, spin-polarised): from 48 s (bands at 2 k-points) to 8.8 min (bands at 80 k-points) on 16 vCPUs, summing to 58 min.", "BoltzTraP2, band interpolation and Boltzmann transport (96 atoms, 56 bands, 201 irreducible k-points): 8 s on 4 vCPUs (AMD EPYC).", "Together these used 15 vCPU-hours."]}}